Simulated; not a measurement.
{"material": "amorphous Si₇₇B₂₃ oxide", "nominal_atomic_percent": {"B": 7.97, "O": 65.34, "Si": 26.69}, "how_its_cells_were_made": "The learned potential PET-MAD-S 1.6 cooled 6 melts of about 100 atoms (starting temperature 4500 K) at 120 K/ps, with its pressure corrected to DFT's, to 45% of their starting temperature, and then to 300 K in a few ps. VASP, in r²SCAN+rVV10 without spin, then relaxed each glass's atoms and volume at 0 K. Springs kept the hot anions from pairing. So fast a quench leaves more disorder than a real glass has, and the composition may really crystallise or unmix.", "cell": "Number 5 of 6. One cell's values scatter about the glass's.", "atoms_in_the_cell": {"B": 8, "O": 66, "Si": 27}, "structure": {"method": "A learned potential's quench, last relaxed in r²SCAN+rVV10 by our DFT code.", "cubic_cell_side_angstrom": 11.347, "positions_angstrom": {"B": [[6.54, 2.65, 3.99], [8.15, 5.46, 7.65], [10.96, 2.06, 9.65], [4.2, 3.55, 4.24], [2.92, 5.98, 9.65], [3.29, 10.9, 4.64], [10.82, 5.4, 10.06], [5.49, 10.14, 4.51]], "O": [[3.3, 9.29, 10.34], [10.95, 4.84, 8.82], [0.52, 6.48, 6.76], [0.88, 1.5, 3.37], [5.73, 4.64, 9.75], [1.69, 6.57, 9.65], [3.39, 6.4, 2.32], [11.25, 3.49, 2.07], [11.07, 4.71, 11.2], [0.69, 1.7, 10.46], [3.18, 4.73, 9.1], [8.38, 0.12, 6.03], [5.46, 8.83, 9.48], [7.45, 3.53, 4.57], [11.18, 2.17, 8.33], [8.98, 2.93, 6.89], [4.15, 9.83, 4.56], [4.86, 2.48, 8.54], [2.47, 11.09, 5.71], [10.54, 10.49, 4.83], [3.98, 2.94, 10.85], [5.2, 2.64, 4.25], [2.11, 4.34, 0.72], [0.77, 6.02, 2.13], [5.12, 8.08, 0.7], [6.92, 1.66, 3.15], [7.01, 1.73, 9.89], [10.51, 6.73, 10.15], [2.91, 3.08, 4.15], [3.78, 9.97, 7.73], [4.57, 4.17, 1.69], [3.97, 6.64, 10.23], [1.33, 10.7, 0.79], [6.38, 0.16, 7.91], [5.92, 11.13, 5.34], [10.94, 9.44, 2.41], [0.24, 8.66, 8.87], [1.95, 6.79, 4.47], [8.13, 1.74, 0.87], [9.53, 1.73, 3.16], [10.78, 0.95, 1.18], [8.0, 3.99, 10.86], [1.82, 8.67, 6.4], [7.95, 5.81, 8.95], [4.5, 4.89, 4.18], [8.15, 10.88, 2.33], [0.66, 8.3, 0.15], [1.38, 10.8, 8.06], [7.19, 4.73, 6.97], [10.94, 10.82, 10.14], [8.82, 8.81, 3.82], [6.63, 2.1, 6.42], [7.01, 6.39, 11.3], [10.78, 1.32, 5.98], [3.28, 0.43, 3.61], [6.29, 9.46, 3.66], [2.88, 2.08, 1.72], [11.12, 8.01, 4.74], [4.75, 0.15, 9.78], [7.52, 8.37, 1.63], [9.67, 2.15, 10.13], [11.26, 3.99, 6.42], [10.21, 10.53, 7.54], [1.93, 8.47, 2.39], [6.01, 6.29, 2.41], [9.32, 5.79, 7.01]], "Si": [[6.44, 7.27, 1.18], [8.21, 2.39, 10.76], [1.97, 6.91, 2.84], [11.33, 10.24, 8.67], [10.38, 9.18, 3.91], [10.86, 5.34, 7.26], [9.98, 11.27, 6.11], [0.6, 4.67, 1.21], [3.38, 3.38, 0.92], [4.45, 8.13, 10.59], [0.89, 9.26, 1.43], [4.43, 3.72, 9.51], [7.69, 9.42, 2.85], [10.57, 2.61, 6.91], [4.64, 5.47, 2.67], [2.47, 1.77, 3.26], [0.33, 0.36, 11.32], [7.15, 5.21, 10.22], [4.34, 10.02, 9.25], [5.76, 1.19, 9.03], [7.59, 3.38, 6.18], [2.36, 10.09, 6.97], [8.23, 1.15, 2.36], [0.5, 7.63, 10.06], [1.03, 7.5, 5.61], [10.97, 1.94, 2.45], [6.86, 0.5, 6.41]]}}, "density": {"method": "The volume that VASP's r²SCAN+rVV10 gave after the learned potential's quench.", "known_error": "It was 4% from the measured density (root mean square) in 45 oxide glasses and dense films.", "g_per_cm3": 2.16}, "thermal_conductivity": {"method": "Calculated by the harmonic theory of Allen and Feldman, in r²SCAN+rVV10 without spin, by our plane-wave PAW DFT code. That relaxed the cell's atoms again at its volume, to 0.003 eV/Å, and found its force constants by perturbation theory, at 500 eV and Γ. They were interpolated to 4×4×4 wavevectors, with the long-ranged forces of the Born charges. A mode's diffusivity sums its couplings to the others by the heat flux, and we gave that sum's delta function a Gaussian's standard deviation of 1.6 meV, which is four spacings of the lower half of the modes. The modes have Bose–Einstein statistics, and the structure is frozen at every temperature. Anharmonicity, the long free paths of sound waves, any electrons' heat and a film's interfaces are left out.", "known_error": "It usually reads low, and it failed its check on films. For about 55 bulk oxide glasses at room temperature, it gave a median 0.8 of the measured value, and 0.65 to 1.1 for eight in ten. About a quarter of those were measured as diffusivities, which we multiplied by our own heat capacities. For 19 oxide and nitride films the median was 0.8 too, but that range was 0.5 to 1.6, and it predicted the changes between one laboratory's films no better than assuming none. In–Zn and In–Ga–Zn oxides read 0.45 to 0.75, and no oxide of Hf or Zr could be checked. Other temperatures are nearly unchecked, and the cold values can be much lower still, as Si₃N₄'s was at 100 K.", "at_300_k_w_per_m_k": 0.824, "along_x_y_and_z_at_300_k_w_per_m_k": [0.725, 0.864, 0.884], "by_temperature_w_per_m_k": {"100 K": 0.405, "150 K": 0.563, "200 K": 0.676, "250 K": 0.76, "300 K": 0.824, "400 K": 0.916, "500 K": 0.975, "600 K": 1.01}}, "dielectric_response": {"method": "Perturbation theory in r²SCAN+rVV10 by our DFT code, on a shifted 2×2×2 mesh, with the ions' part from the harmonic modes at Γ. One soft mode can dominate that part in a cell.", "known_error": "These weren't themselves checked against measurements. In 356 oxide cells both constants were a median 2% above those of a method in VASP, whose static constant erred by about 25% against measured oxides. That one was 1.6 to 1.8 times too high for five of nine films with much La or Zr, and only 0.4 to 0.6 of the four highest measured constants, those of Nb₂O₅, SrTa₂O₆, LaLuO₃ and a bismuth borate.", "electronic_dielectric_constant": 2.14, "static_dielectric_constant": 3.71, "mean_born_charges_e": {"B": 2.23, "O": -1.59, "Si": 3.22}}, "run_times": ["r²SCAN+rVV10 relaxation, perturbation theory with a field and Allen–Feldman sums in our DFT code (101 atoms): 351 s on 16 vCPUs (AMD EPYC)."]}